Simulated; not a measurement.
{"formula": "LiSr2MnH6", "space_group": "Fm-3m", "property": "band gap", "method": {"name": "HSE06, without phonons or spin–orbit coupling, but for the values that name the coupling", "program": "dft", "known_error": "In our tests on eight compounds of Cr, Fe, Co or Ni without moments, HSE06's gap was always wider than the measured one, by 0.5 to 2.3 eV, about as much as it lay above plain r²SCAN's."}, "notes": ["HSE06's band edges were sought on its k-mesh, at points where the ground state's bands lie at or near their edges, and where its own levels pointed to a narrower gap. So a place that symmetry doesn't fix is usually taken from those bands, and is only rough.", "Coordinates of k are in the reciprocal axes of the conventional cell."], "values": {"band_gap_eV": 3.33, "gap_type": "indirect", "valence_top_at": "Γ", "conduction_bottom_at": "near k = (1, 0.2, 0.2)", "least_direct_gap_eV": 3.38, "least_direct_gap_at": "X", "band_gap_with_spin_orbit_eV": 3.32}, "structure": {"cell": {"a": 7.476}, "sites": [["Li", "4a", 0, 0, 0], ["Sr", "8c", 0.25, 0.25, 0.25], ["Mn", "4b", 0.5, 0.5, 0.5], ["H", "24e", 0.2678, 0, 0]], "relaxed_in": "r²SCAN", "starting_structure": "a calculated one from the Open Quantum Materials Database"}, "ground_state": {"method": "r²SCAN", "program": "dft", "energy_above_hull_meV_per_atom": 40, "band_gap_eV": 1.58, "magnetic_order": "none"}, "notes_on_the_results": {"notes": ["The gap with spin–orbit coupling is HSE06's, less the 0.01 eV that the coupling takes from the gap in r²SCAN on this structure."]}, "run_times": {"this_property": ["HSE06 single point with band energies (10 atoms, 5×5×5 k-mesh, bands at 3 k-points): 9 s on 16 vCPUs (Intel Xeon).", "r²SCAN+SOC single point with band energies (10 atoms, 5×5×5 k-mesh, with a search for the band edges over many further k-points): 11 s on 16 vCPUs (Intel Xeon).", "Together these used 5.3 vCPU-minutes.", "Of these, the runs added for a study of the band edges with spin–orbit coupling (methods run: r²SCAN+SOC) used 2.9 vCPU-minutes.", "A calculation may also rest on runs that weren't added for it."]}}